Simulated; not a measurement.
{"formula": "Sc2Se3", "space_group": "P-31c", "property": "dielectric response", "method": {"name": "r²SCAN perturbation theory, at 0 K", "program": "dft"}, "notes": ["In our tests on crystals that have gaps under 1.5 eV and no Pb or Bi, the electronic permittivity was up to 40% off.", "The indices and the reflectance, at normal incidence, hold well below the gap and above the vibrations, and the polarisability is by Clausius and Mossotti's relation. A single permittivity is a mean over directions, and the single index and the reflectance follow from the mean electronic permittivity. The principal indices are listed lowest first, and the birefringence is their spread.", "Tensors have x along a and y in the plane of a and b, and a Born tensor is that of the atom at its site's listed position, with a row for each direction of the field. An element's sites are numbered in the structure's order.", "The listed frequencies are harmonic, at Γ and transverse, with each degenerate set given once. Stability away from Γ wasn't calculated.", "The remaining notes are on the crystal's structure and ground state.", "The gap in r²SCAN is typically 20 to 30% too narrow, by our tests."], "caution": "Some of these results are doubtful; see the notes after them.", "values": {"static_permittivity": 20.5, "electronic_permittivity": 8.32, "ionic_permittivity": 12.2, "refractive_index": 2.88, "principal_refractive_indices": [2.814, 2.92, 2.92], "birefringence": 0.106, "reflectance_below_the_gap": 0.235, "electronic_polarisability_Å3_per_formula_unit": 20.9, "static_permittivity_tensor": [[20.9, 0, 0], [0, 20.9, 0], [0, 0, 19.7]], "electronic_permittivity_tensor": [[8.53, 0, 0], [0, 8.53, 0], [0, 0, 7.92]], "born_charges_e": [{"site": "Sc1", "mean": 4.06, "tensor": [[4.82, 0.68, 0], [-0.68, 4.82, 0], [0, 0, 2.54]]}, {"site": "Sc2", "mean": 4.84, "tensor": [[3.69, 0, 0], [0, 3.69, 0], [0, 0, 7.14]]}, {"site": "Sc3", "mean": 3.51, "tensor": [[4.11, 0.37, 0], [-0.37, 4.11, 0], [0, 0, 2.3]]}, {"site": "Se", "mean": -2.65, "tensor": [[-2.69, -0.32, -0.45], [-0.32, -2.89, -0.91], [-0.48, -0.94, -2.38]]}], "infrared_active_frequencies_cm-1": [50, 95, 111, 119, 122, 154, 158, 186, 188, 191, 203, 207, 235, 246, 312], "permittivity_that_each_adds": [0.0, 0.02, 0.55, 0.16, 0.01, 1.68, 0.05, 2.1, 0.22, 2.26, 2.94, 2.03, 0.08, 0.08, 0.0], "other_optical_frequencies_cm-1": [85, 100, 102, 110, 113, 116, 118, 132, 139, 157, 160, 161, 169, 184, 194, 195, 196, 198, 217, 238, 250, 302, 313], "highest_polar_longitudinal_frequency_cm-1": 314}, "structure": {"cell": {"a": 6.687, "c": 12.734}, "sites": [["Sc", "2b", 0, 0, 0], ["Sc", "2c", "1/3", "2/3", 0.25], ["Sc", "4f", "1/3", "2/3", 0.5166], ["Se", "12i", 0.0179, 0.342, 0.1204]], "relaxed_in": "r²SCAN", "starting_structure": "a calculated one from the Open Quantum Materials Database"}, "ground_state": {"method": "r²SCAN", "program": "dft", "energy_above_hull_meV_per_atom": 19, "magnetic_order": "none"}, "notes_on_the_results": {"notes": ["The k-mesh may be coarse for the vibrations. It wasn't refined further, since a small error in their forces would change the static permittivity by under 4%.", "The least direct gap is only 1.49 eV in r²SCAN, whose gaps are usually too narrow, so the electronic permittivity and the figures that grow with it may be too large. In our tests r²SCAN's ε∞ was 7% above measurement in GaAs, but 29% in Cu₂O, whose band edge has d states.", "Of the 12.2 that the ions add to the mean permittivity, 2.94 comes from the vibration at 203 cm⁻¹ (kinetic energy 50% Se and 50% Sc), 2.26 from that at 191 cm⁻¹ (70% Sc and 30% Se) and 2.10 from that at 186 cm⁻¹ (68% Sc and 32% Se). The lowest vibration that adds 0.1 or more is at 111 cm⁻¹ (51% Sc and 49% Se), and adds 0.55. The polar vibrations' mean frequency, weighted by what each adds and taken over inverse squares, is 179 cm⁻¹.", "The lowest optical vibration's kinetic energy is 75% Se and 25% Sc, and the highest one's 75% Sc and 25% Se.", "The structure's symmetry forbids piezoelectricity.", "The remaining notes are on the crystal's structure and ground state.", "The crystal lies 19 meV per atom above another structure of this formula, one from the Materials Project in space group Fddd."], "on_the_method": {"known_error": "In our tests against measurements, in r²SCAN, electronic permittivities over 5, in transition metals' compounds, were typically 16% too high (12 crystals), and static ones from 20 to 40 were 16% off (20, mostly measured at room temperature)."}}, "run_times": {"this_property": ["r²SCAN DFPT Γ-point phonons, permittivity and Born charges with their ground state (20 atoms, 75 k-points, further k-points of its own for the field's response): 66 s on 16 vCPUs (AMD EPYC)."]}}